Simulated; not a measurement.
{"formula": "NaBeB3O6", "space_group": "Pna2_1", "property": "surface energy and band edges", "of": {"face": "(2 0 1)", "terminations": ["O, with B at 0.09 Å beneath it as cut", "O, with B at 0.50 Å beneath it as cut"]}, "method": {"name": "r²SCAN on a slab", "program": "dft"}, "notes": ["The cut breaks 6.7 Na–O (2.33 to 2.92 Å), 2.7 B–O (1.38 to 1.39 Å) and 1.3 Be–O (1.66 Å) bonds per nm², for the two new faces together.", "The slab's two sides differ, so its energy and stress are their means, and any pair of numbers is in the order of the terminations.", "The slab is bare and stoichiometric. A learned potential (PET-OMat) chose its cut.", "The remaining notes are on the crystal's structure and ground state.", "The gap in r²SCAN is typically 20 to 30% too narrow, by our tests."], "caution": "Some of these results are doubtful; see the notes after them.", "structure": {"cell": {"a": 9.2, "b": 11.881, "c": 4.335}, "sites": [["Na", "4a", 0.1744, 0.1121, 0], ["Be", "4a", 0.0911, 0.5436, 0.0622], ["B", "4a", 0.0683, 0.7574, 0.1091], ["B", "4a", 0.083, 0.3356, 0.2274], ["B", "4a", 0.2222, 0.8976, 0.3869], ["O", "4a", 0.029, 0.2392, 0.3617], ["O", "4a", 0.0382, 0.4409, 0.2978], ["O", "4a", 0.1039, 0.8651, 0.2105], ["O", "4a", 0.1134, 0.6612, 0.2321], ["O", "4a", 0.1948, 0.3131, 0.0238], ["O", "4a", 0.2442, 0.506, 0.9164]], "relaxed_in": "r²SCAN", "starting_structure": "a measured one from the Crystallography Open Database", "slab": {"atoms": 264, "thickness_A": 18.9, "surface_cell": {"a": 11.88, "b": 12.64, "gamma": 90.0}}}, "values": {"mean_surface_energy_J_per_m2": null, "ionisation_energy_eV": null, "electron_affinity_eV": null}, "ground_state": {"method": "r²SCAN", "program": "dft", "energy_above_hull_meV_per_atom": 9, "magnetic_order": "none"}, "notes_on_the_results": {"notes": ["As cut, the slab has an electric field inside, from a polar cut or from charge that passes between its sides, and it wasn't relaxed. Another termination of this face needn't have one. Such a field tilts a slab's levels, and makes its energy depend on its thickness. So its figures are unreliable, and none is given as a value."], "on_the_method": {"known_error": "None applies, since it gives no value."}}, "run_times": {"this_property": ["The learned potential PET-OMat, first guess at the structure, which DFT may not use (44 atoms): 22 s on 4 vCPUs (AMD EPYC).", "The learned potential PET-OMat, screening and relaxations of candidate slabs, 6 runs: from 9 s (at most 128 atoms) to 24 min (at most 200 atoms, 10 faces) on 16 vCPUs (AMD EPYC), summing to 61 min.", "r²SCAN single point, 13 runs: from 9 s (44 atoms, 40 k-points) to 6.5 min (264 atoms, 25 k-points, cell with vacuum) on 16 vCPUs (AMD EPYC), summing to 21 min.", "r²SCAN single point, 3 runs (44 atoms): from 25 s (6 k-points, cell with vacuum) to 67 s (36 k-points) on 4 vCPUs, summing to 2.5 min.", "r²SCAN relaxation in a fixed cell, 4 runs (8 k-points, cell with vacuum): from 22 s (44 atoms, 8 steps) to 2.0 min (132 atoms, 12 steps) on 16 vCPUs (AMD EPYC), summing to 3.6 min.", "r²SCAN single point with band energies, 2 runs (bands at 21 k-points, cell with vacuum): 44 s (88 atoms, 15 k-points) and 1.8 min (132 atoms, 10 k-points) on 16 vCPUs (AMD EPYC).", "r²SCAN single point with band energies, 2 runs (44 atoms, bands at 1 k-point): 19 s (12 k-points) and 24 s (20 k-points) on 4 vCPUs (AMD EPYC).", "HSE06 single point with band energies (44 atoms, 12 k-points, bands at 1 k-point): 30 s on 16 vCPUs (AMD EPYC).", "HSE06 single point, 2 runs (cell with vacuum): 43 s (44 atoms, 6 k-points) and 53 s (88 atoms, 3 k-points) on 16 vCPUs (AMD EPYC).", "Together these used 24 vCPU-hours.", "These runs were for 4 cuts of its faces together."]}}